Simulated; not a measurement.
{"formula": "C14H16F2N2O3", "space_group": "P-1", "property": "refractive index and optical absorption", "method": {"name": "r²SCAN+rVV10 by independent particles, moved to HSE06's gap, without excitons, local fields, phonons or spin–orbit coupling", "program": "dft", "known_error": "In our tests on three crystals of molecules or rare-gas atoms the refractive index was 6 to 9% too high, partly because their relaxed cells are denser than the measured ones."}, "notes": ["Local fields, which are strong in a molecule or a molecular ion, would lower the index most along its bonds, and can halve the birefringence, though they hardly changed a carbonate's.", "The onsets rest on HSE06's gap, which is too narrow in such crystals, and leave out excitons, which lower a real edge and so take back much of that error, or reverse it. In our two tests, that gap lay 0.3 and 0.4 eV above the measured edge of absorption.", "Coordinates of k are in the reciprocal axes of the conventional cell.", "The remaining notes are on the crystal's structure and ground state.", "In a crystal of molecules, the gap in r²SCAN+rVV10 was typically 35 to 45% narrower than by G₀W₀ in our tests."], "structure": {"cell": {"a": 8.396, "b": 8.479, "c": 9.628, "alpha": 104.17, "beta": 96.19, "gamma": 98.45}, "sites": [["C", "2i", 0.0034, 0.0567, 0.2094], ["C", "2i", 0.0736, 0.7939, 0.202], ["C", "2i", 0.0808, 0.2335, 0.9102], ["C", "2i", 0.1398, 0.0682, 0.8805], ["C", "2i", 0.1717, 0.5888, 0.4725], ["C", "2i", 0.213, 0.3717, 0.9053], ["C", "2i", 0.2664, 0.0588, 0.3398], ["C", "2i", 0.267, 0.1542, 0.48], ["C", "2i", 0.2826, 0.6459, 0.8964], ["C", "2i", 0.3272, 0.5135, 0.2703], ["C", "2i", 0.4024, 0.2558, 0.5667], ["C", "2i", 0.418, 0.0695, 0.2927], ["C", "2i", 0.4411, 0.8327, 0.626], ["C", "2i", 0.447, 0.734, 0.4859], ["H", "2i", 0.0484, 0.7472, 0.2948], ["H", "2i", 0.0465, 0.2645, 1.0189], ["H", "2i", 0.0773, 0.5052, 0.3904], ["H", "2i", 0.1233, 0.6979, 0.5233], ["H", "2i", 0.1706, 0.737, 0.1554], ["H", "2i", 0.182, 0.0334, 0.9781], ["H", "2i", 0.2023, 0.525, 0.5557], ["H", "2i", 0.2057, 0.4533, 0.215], ["H", "2i", 0.218, 0.7457, 0.888], ["H", "2i", 0.2415, 0.0701, 0.8183], ["H", "2i", 0.3431, 0.6104, 0.8019], ["H", "2i", 0.3296, 0.8316, 0.6725], ["H", "2i", 0.3908, 0.5749, 0.1997], ["H", "2i", 0.373, 0.6778, 0.9934], ["H", "2i", 0.3935, 0.417, 0.2911], ["H", "2i", 0.3902, 0.3245, 0.674], ["O", "2i", 0.0139, 0.2072, 0.2438], ["O", "2i", 0.1573, 0.51, 0.8992], ["O", "2i", 0.3553, 0.3601, 0.9079], ["N", "2i", 0.1215, 0.9741, 0.2476], ["N", "2i", 0.3111, 0.6313, 0.4033], ["F", "2i", 0.1248, 0.1479, 0.5331], ["F", "2i", 0.4248, -0.0188, 0.1571]], "relaxed_in": "r²SCAN+rVV10", "starting_structure": "a measured one from the Crystallography Open Database"}, "values": {"refractive_index_at_long_wavelengths": 1.68, "electronic_permittivity": 2.83, "refractive_index_at_589_nm": 1.72, "refractive_index_at_589_nm_by_polarisation": {"at 37° from c": 1.59, "at 50° from a": 1.71, "at 41° from a": 1.85}, "birefringence_at_long_wavelengths": 0.221, "birefringence_at_589_nm": 0.258, "abbe_number": 26, "onset_of_direct_absorption_at_1_per_μm_eV": 4.5, "onset_above_band_gap_eV": 0.05, "onset_of_direct_absorption_at_10_per_μm_eV": 4.55, "direct_absorption_at_589_nm_per_μm": 0, "efficiency_of_an_ideal_solar_cell_0.5_μm_thick_by_direct_absorption_percent": 0.0}, "ground_state": {"method": "r²SCAN+rVV10", "program": "dft", "energy_above_hull_meV_per_atom": 259, "magnetic_order": "none"}, "notes_on_the_results": {"notes": ["Every transition is moved up by 0.86 eV, which makes the least direct gap 4.50 eV, as in HSE06. The band gap in HSE06 is 4.45 eV, and without phonons nothing is absorbed between the two.", "The transition across r²SCAN+rVV10's least direct gap, at a point near k = (0.33, 0.15, 0.04), is weak: its Kane energy 2|p|²/m is 0.16 eV, as a mean over polarisations. The first transition at that point whose mean Kane energy is 1 eV or more lies 0.16 eV higher. But absorption is strong just above that gap, so the transition across the least direct gap doesn't describe the edge.", "Some polarisation reaches 1 per μm at 4.50 eV, and at 4.77 eV all of them do, a spread of 0.27 eV. The first polarisation lies at 47° from c and the last at 18° from b, 73° apart.", "Up to 12 eV, the mean ε₂, smoothed by 0.1 eV, has peaks of 3.2 at 4.8 eV, 3.1 at 6.2 eV, 1.4 at 7.4 eV and 1.2 at 9.2 eV.", "The remaining notes are on the crystal's structure and ground state.", "Its volume ends 8% smaller and its cell's c ends 9% shorter than in the measured structure from which it began. The calculation leaves out thermal and zero-point expansion."]}, "run_times": {"this_property": ["HSE06 single point with band energies (74 atoms, 12 k-points, bands at 9 k-points): 44 s on 32 vCPUs (Intel Xeon).", "r²SCAN+rVV10 single point with independent-particle optics (74 atoms, 36 k-points, 280 bands, k·p interpolation between the k-points): 92 s on 16 vCPUs (Intel Xeon).", "r²SCAN+rVV10 single point with independent-particle optics (74 atoms, 36 k-points, 1 k-point for the optics, 107 empty bands): 39 s on 16 vCPUs (Intel Xeon).", "Together these used 58 vCPU-minutes."]}}